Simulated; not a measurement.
{"property": "formation energy and charge levels of a defect in a 2D semiconductor or insulator", "host": "monolayer MoSSe (Janus 2H)", "formula": "MoSSe", "defect": "an adatom of N on the Se face", "symbol": "N_ad", "series": ["Adatoms on the Se face, in monolayer MoSSe, with what is put in changing", "Monolayers with N as an adatom, with the host changing"], "method": "Plane-wave PAW DFT in our DFT code, on a free-standing monolayer that repeats only in its plane, with no symmetry and no vibrations. r²SCAN+rVV10 made 97 rough relaxations in a cell of 48 sites at one k-point, from different sites, remade bonds, random moves and net spins, and from the lowest neutral shapes among 120 relaxations in a learned potential. The search had no starts from the learned potential PET-MAD. In 3,051 other cases its starts gave a neutral form over 0.1 eV (4% of a typical gap) below the other first starts' in 1.0%, and such a form of another defect in 2.4%. That test covered only neutral states. r²SCAN+rVV10 relaxed the lowest few at each charge in the main cell of 108 sites at Γ, and HSE06, which has no dispersion here, relaxed the lowest few of those, and each charge's shape at the next. r²SCAN+rVV10 also tried HSE06's lowest. rev-vdW-DF2 relaxed only r²SCAN+rVV10's lowest, or failing that HSE06's. Each of these three functionals has its own lattice, which is held. Forces were brought under 0.025 eV/Å. The charges from −2 to +2 were tried. The screened hybrid is a single point on HSE06's structure. It is r²SCAN with a share of exact exchange that follows the sheet's calculated screening, from 6% at short range to 100% at long range. Spin–orbit coupling is only in the values that name it, which are single points with any moment along the normal. Each listed charge's lowest state in the main cell was tested by our DFT code's search for lower electronic states. A charged cell is corrected to a lone defect by our own form of the dielectric-slab correction (after Komsa and others, Phys. Rev. X 4, 031044), with r²SCAN+rVV10's static polarisabilities and the far atoms' potentials.", "lab_check_and_known_error": "This kind missed its lab check for levels, sites and ionisation energies, and passed it for the type of doping. The levels were measured by tunnelling in Mo and W dichalcogenides on substrates, while these sheets are free, and are themselves uncertain by 0.1 to 0.35 eV. With spin–orbit shifts added, HSE06's one-electron levels missed 21 measured depths by 0.30 eV on average (14% of the gap, against a mark of 10%), mostly by being shallower, and ordered 87% of clearly different pairs rightly. Its charge transition levels missed 12 by 0.29 eV (15%), the screened hybrid's by 0.27 (14%), and both ordered only 55% rightly. HSE06 had the measured type of doping in 24 of 26 cases, and the site, shape or spin in 10 of 14, some of them measured on thicker crystals, and two hosts' ionisation energies missed by 3% on average. Before doubtful measurements were set aside those were 25 of 29, 10 of 15 and, for three hosts, 6%. No formation energy was checked against a measurement. In r²SCAN+rVV10, and mostly in Mo and W dichalcogenides, a cell about twice as large moved formation energies and levels by 0.02 eV on average (under 1% of the mean energy or gap), though a shallow carrier's can move by 0.2. In that functional VASP repeated 49 formation energies to 0.02 eV on average (0.7% of their mean size), and 99 levels to under 0.01 eV (0.3% of the gap). In 59 cases from across this kind, a search with three times the starts found an HSE06 state that was over 0.1 eV lower (4% of a typical gap) at 10 of 195 charges, by up to 0.85 eV, though at none in a Mo or W dichalcogenide.", "definitions": "A defect counts as named while its guests stay near their sites and no other atom leaves its own by most of a bond. Other defects of the same atoms, such as swaps, weren't searched in full. Charge transition levels are thermodynamic, between the lowest shapes and spins found at each charge, and include the weakly screened energy of charging a sheet in vacuum. Of the band gaps, only the screened hybrid's and G₀W₀'s have that energy too, so a level just beyond another method's edge (a negative depth) can be inside a free sheet's gap. The screened hybrid's depths can be a few tenths of an eV too large, as its gap is mostly wider than G₀W₀'s and lacks spin–orbit coupling. A substrate or a dielectric would narrow the gap, and make donors and acceptors shallower. A carrier spreads over the cell if its mean weight on the outer half of the atoms is over 60% of that on all. A charge that is only such a carrier isn't counted, and a method that doesn't hold a charge has no value for its levels. A defect that is positive at mid-gap acts as a donor, and one that is negative as an acceptor, while a neutral one may still be a deep trap. There two charges are given where a level lies within 0.1 eV, and a neutral defect's spread carrier counts as given up. The screening length is 2π times the in-plane polarisability. One-electron levels are Kohn–Sham eigenvalues above that method's valence band, aligned by the far atoms with no charge correction. They're among the ten bands on either side of the last filled one, less those that spread over the cell. Without spin or spin–orbit coupling each holds two electrons. HSE06's solid reservoirs have r²SCAN+rVV10's cells, which are scaled to its own minimum unless they hold layers, chains or molecules. In a limit that is rich in one of the host's elements, the monolayer sets the other's, and no further compound is considered. A method in which the monolayer is unstable against its elements has no such limits. Heights count from the bent sheet, and nearest atoms are in Å from the defect's middle, with z along the normal. Moments are Hirshfeld's. A small v is a vacancy.", "notes": ["In HSE06 and r²SCAN+rVV10 neutral N_ad is metastable, since the same atoms are lower as another defect, which is described at the end. No barrier between them was calculated, and no other neutral value is of that form.", "N_ad(+1) is counted, in r²SCAN+rVV10 and the runs that start from it, with a net spin of 0 μB and another shape. There: One N lies 0.30 Å beyond the sheet's outer plane of atoms, with 1 Se at 1.76 Å and 1 Mo at 2.11 Å. Of the host's atoms, these have drawn apart: Mo–Se from 2.52 to 3.26 Å.", "N_ad(+1) has another spin within 0.05 eV in HSE06, so its spin is undecided.", "At the charge +2, HSE06 didn't hold a further hole at the defect.", "In r²SCAN+rVV10 the level to the charge -2 lies well inside the conduction band, and isn't listed.", "In HSE06 the charge +1 is stable over less than 0.15 eV, which is within the method's error."], "host_values": {"vacuum": "Energies count from the mean of the two faces' vacuum levels. In HSE06 that of the S face, at positive z, lies 0.78 eV above the Se face's.", "lattice_constants_Å": {"HSE06": [3.215], "r²SCAN+rVV10": [3.237], "rev-vdW-DF2": [3.236]}, "bonds_in_HSE06_Å": {"Mo–S": [2.4], "Mo–Se": [2.5]}, "band_gap_eV": {"HSE06": 2.1, "screened hybrid": 2.59, "r²SCAN+rVV10": 1.67, "rev-vdW-DF2": 1.61, "r²SCAN+rVV10 with spin–orbit coupling": 1.6, "G₀W₀ from r²SCAN, on HSE06's structure": 2.33}, "valence_band_from_the_vacuum_eV": {"HSE06": -6.07, "screened hybrid": -6.33, "r²SCAN+rVV10": -5.88, "rev-vdW-DF2": -5.86, "r²SCAN+rVV10 with spin–orbit coupling": -5.82}, "static_screening_length_in_r²SCAN+rVV10_Å": 46.3, "formation_energy_eV_per_formula_unit": {"HSE06": -2.58, "r²SCAN+rVV10": -2.38, "rev-vdW-DF2": -2.23}}, "formation_energy_when_neutral_eV": {"caution": "Some of these results are doubtful; see the notes after them.", "from N₂ gas": {"HSE06": 4.78, "r²SCAN+rVV10": 4.44, "rev-vdW-DF2": 4.44}, "notes_on_the_results": {"caution": ["At the charge 0 the same atoms were 2.6 eV lower as another defect, in HSE06, which isn't counted."]}}, "energy_released_as_the_free_neutral_atom_joins_the_sheet_eV": {"HSE06": 0.12, "r²SCAN+rVV10": 0.36, "rev-vdW-DF2": 0.72}, "charge_with_the_Fermi_level_at_mid_gap": {"HSE06": "0", "screened hybrid": "0", "r²SCAN+rVV10": "0", "rev-vdW-DF2": "0"}, "charges_stable_within_the_gap": {"HSE06": [1, 0, -1], "screened hybrid": [1, 0, -1]}, "charge_transition_levels": [{"transition": "(+1/0)", "caution": "Some of these results are doubtful; see the notes after them.", "from_the_vacuum_eV": {"HSE06": -6.01, "screened hybrid": -6.03, "r²SCAN+rVV10": -5.92, "rev-vdW-DF2": -5.61, "r²SCAN+rVV10 with spin–orbit coupling": -5.92}, "above_the_valence_band_eV": {"HSE06": 0.06, "screened hybrid": 0.31, "r²SCAN+rVV10": -0.04, "rev-vdW-DF2": 0.26, "r²SCAN+rVV10 with spin–orbit coupling": -0.1}, "below_the_conduction_band_eV": {"HSE06": 2.04, "screened hybrid": 2.28, "r²SCAN+rVV10": 1.71, "rev-vdW-DF2": 1.36, "r²SCAN+rVV10 with spin–orbit coupling": 1.7}, "notes_on_the_results": {"caution": ["At the charge +1, r²SCAN+rVV10 has another shape or spin than HSE06, and rev-vdW-DF2 starts from that. At the charge +1 the same atoms were 0.4 eV lower as another defect, in r²SCAN+rVV10's rough search, which isn't counted. At the charge 0 the same atoms were 2.6 eV lower as another defect, in HSE06, which isn't counted."]}}, {"transition": "(0/-1)", "caution": "Some of these results are doubtful; see the notes after them.", "from_the_vacuum_eV": {"HSE06": -4.5, "screened hybrid": -4.57, "r²SCAN+rVV10": -4.64, "rev-vdW-DF2": -4.85, "r²SCAN+rVV10 with spin–orbit coupling": -4.64}, "above_the_valence_band_eV": {"HSE06": 1.57, "screened hybrid": 1.77, "r²SCAN+rVV10": 1.24, "rev-vdW-DF2": 1.01, "r²SCAN+rVV10 with spin–orbit coupling": 1.18}, "below_the_conduction_band_eV": {"HSE06": 0.54, "screened hybrid": 0.83, "r²SCAN+rVV10": 0.42, "rev-vdW-DF2": 0.6, "r²SCAN+rVV10 with spin–orbit coupling": 0.42}, "notes_on_the_results": {"caution": ["At the charge 0 the same atoms were 2.6 eV lower as another defect, in HSE06, which isn't counted."]}}], "agreement_of_the_methods": "HSE06, r²SCAN+rVV10 and rev-vdW-DF2 agree on the sign of the formation energy from the elements, and span 0.34 eV, or 7% of the largest. HSE06, screened hybrid, r²SCAN+rVV10 and rev-vdW-DF2 agree on its charge at mid-gap. From the vacuum, the 4 functionals' (+1/0) levels span 0.42 eV, or 20% of HSE06's gap. From the vacuum, the 4 functionals' (0/-1) levels span 0.35 eV, or 17% of HSE06's gap.", "states": [{"charge": 1, "method": "HSE06", "net_spin_μB": 2, "structure": "One N lies 1.67 Å beyond the sheet's outer plane of atoms, in line with a site of Se along the normal, with 1 Se at 1.76 Å.", "largest_moments_μB": ["N 1.46", "Mo 0.12", "Mo 0.12", "Mo 0.12", "Se 0.11"], "Bader_charges_e": ["N -0.42"], "one_electron_levels_in_the_gap_eV": {"HSE06": ["2.08: up, empty, 53% on Mo, 27% on Se, 12% on S, 8% on N", "0.78 (×2): down, empty, 55% on N, 27% on Mo, 13% on Se, 6% on S"], "r²SCAN+rVV10 with spin–orbit coupling": ["0.57 (×2): empty", "1.52 (×2): empty", "1.59 (×2): empty"]}, "charge_correction_eV": 0.72, "nearest_atoms": ["N 0.00 0.00 -3.28", "Se 0.00 0.00 -1.51", "Se -1.63 -2.81 -1.62", "Se 1.62 -2.81 -1.62", "Se 3.25 0.00 -1.62", "Se -3.25 0.00 -1.62", "Se 1.62 2.82 -1.62", "Se -1.63 2.82 -1.62", "Mo 0.00 -1.92 0.06", "Mo 1.66 0.96 0.06", "Mo -1.66 0.96 0.06"], "next_states_found": [{"higher_by_eV": {"HSE06": 0.02}, "net_spin_μB": 0, "structure": "One N lies 0.30 Å beyond the sheet's outer plane of atoms, with 1 Se at 1.75 Å and 1 Mo at 2.10 Å. Of the host's atoms, these have drawn apart: Mo–Se from 2.50 to 3.23 Å."}, {"higher_by_eV": {"HSE06": 0.09}, "net_spin_μB": 0, "structure": "One N lies 0.46 Å beyond the sheet's outer plane of atoms, with 2 Se at 1.86 Å and 1 Mo at 2.12 Å."}]}, {"charge": 0, "method": "HSE06", "net_spin_μB": 1, "structure": "One N lies 1.64 Å beyond the sheet's outer plane of atoms, in line with a site of Se along the normal, with 1 Se at 1.72 Å.", "largest_moments_μB": ["N 0.79", "Mo 0.17"], "Bader_charges_e": ["N -0.72"], "one_electron_levels_in_the_gap_eV": {"HSE06": ["0.16: down, filled, 44% on Mo, 34% on N, 13% on Se, 9% on S", "1.74: down, empty, 40% on N, 38% on Mo, 16% on Se, 7% on S"], "r²SCAN+rVV10 with spin–orbit coupling": ["0.20: filled", "1.08: empty"]}, "nearest_atoms": ["N 0.00 0.00 -3.23", "Se 0.09 -0.06 -1.52", "Se -1.54 2.75 -1.61", "Se -3.15 -0.05 -1.61", "Se 1.69 2.74 -1.60", "Se -1.53 -2.83 -1.60", "Se 3.30 -0.04 -1.60", "Se 1.68 -2.84 -1.59", "Mo -1.56 0.90 0.08", "Mo 1.72 0.91 0.10", "Mo 0.07 -1.95 0.11"], "next_states_found": [{"higher_by_eV": {"HSE06": 0.24}, "net_spin_μB": 1, "structure": "One N lies 0.38 Å beyond the sheet's outer plane of atoms, with 1 Se at 1.75 Å and 1 Mo at 2.14 Å. Of the host's atoms, these have drawn apart: Mo–Se from 2.50 to 3.20 Å."}]}, {"charge": -1, "method": "HSE06", "net_spin_μB": 0, "structure": "One N lies 1.63 Å beyond the sheet's outer plane of atoms, in line with a site of Se along the normal, with 1 Se at 1.64 Å.", "Bader_charges_e": ["N -0.99"], "one_electron_levels_in_the_gap_eV": {"HSE06": ["0.65 (×2): filled, 45% on N, 34% on Mo, 14% on Se, 8% on S"], "r²SCAN+rVV10 with spin–orbit coupling": ["0.65 (×4): filled"]}, "charge_correction_eV": 0.86, "nearest_atoms": ["N 0.00 0.00 -3.21", "Se 0.00 0.00 -1.56", "Se -1.59 -2.77 -1.58", "Se -1.60 2.77 -1.58", "Se 1.59 -2.77 -1.58", "Se -3.20 0.01 -1.58", "Se 3.20 0.01 -1.58", "Se 1.61 2.77 -1.58", "Mo 0.00 -1.89 0.13", "Mo -1.64 0.95 0.13", "Mo 1.64 0.95 0.13"]}], "lowest_neutral_shapes_of_the_search": [{"method": "r²SCAN+rVV10, roughly, in the small cell", "above_the_lowest_eV": 0.0, "net_spin_μB": 1, "structure": "One N lies 1.65 Å beyond the sheet's outer plane of atoms, in line with a site of Se along the normal, with 1 Se at 1.72 Å."}, {"method": "r²SCAN+rVV10, roughly, in the small cell", "above_the_lowest_eV": 0.11, "net_spin_μB": 1, "structure": "One N lies 0.37 Å beyond the sheet's outer plane of atoms, with 1 Se at 1.76 Å and 1 Mo at 2.15 Å. Of the host's atoms, these have drawn apart: Mo–Se from 2.52 to 3.22 Å."}, {"method": "r²SCAN+rVV10, roughly, in the small cell", "above_the_lowest_eV": 0.64, "net_spin_μB": 1, "structure": "One N lies 1.26 Å beyond the sheet's outer plane of atoms, bridging two atoms, with 2 Se at 1.87 and 1.92 Å."}, {"method": "r²SCAN+rVV10, roughly, in the small cell", "above_the_lowest_eV": 1.32, "net_spin_μB": 1, "structure": "One N lies 2.38 Å beyond the sheet's outer plane of atoms, leaning from its nearest atom, with 1 Se at 2.73 Å. No covalent bond's length joins the N to the sheet."}], "the_same_neutral_atoms_as_another_defect": {"lower_by_eV": {"HSE06": 2.59, "r²SCAN+rVV10": 2.6}, "method": "HSE06", "net_spin_μB": 1, "structure": "One Se lies 1.24 Å outwards from a site of Se, with 1 N at 1.83 Å. From it, that site's other neighbours are 3 Mo at 3.41 and 3.46 (×2) Å. One N lies 0.59 Å inwards from a site of Se, with 1 Se at 1.83 Å and 3 Mo at 2.10 (×2) and 2.12 Å."}, "run_times": ["r²SCAN+rVV10 single point in our DFT code (48 atoms): 18 s on 4 vCPUs (AMD EPYC).", "r²SCAN+rVV10 rough relaxations of the search, up to eight in turn, in our DFT code, 16 runs (49 atoms): 40 to 6,557 s each on 4 vCPUs (AMD EPYC 9755).", "relaxations with a learned potential, and not DFT (49 atoms): 3 s on one shared H100.", "r²SCAN+rVV10 single point in our DFT code, 5 runs (108 to 109 atoms): 34 to 246 s each on 16 vCPUs (AMD EPYC, AMD EPYC 9755).", "r²SCAN+rVV10 relaxation in our DFT code, 16 runs (109 atoms): 102 to 898 s each on 16 vCPUs (AMD EPYC 9755, Intel Xeon 6975P-C).", "HSE06 single point in our DFT code (108 atoms): 14 s on one H200.", "HSE06 relaxation in our DFT code, 8 runs (109 atoms): 14 to 37 s each on one H100.", "r²SCAN+rVV10 search for a lower electronic state in our DFT code, 5 runs (109 atoms): 565 to 954 s each on 16 vCPUs (AMD EPYC 9755, Intel Xeon 6975P-C).", "HSE06 search for a lower electronic state in our DFT code, 5 runs (109 atoms): 43 to 102 s each on one H100.", "screened hybrid single point in our DFT code (108 atoms): 28 s on one H200.", "screened hybrid single point with a search for a lower electronic state in our DFT code, 3 runs (109 atoms): 50 to 178 s each on one H100.", "rev-vdW-DF2 single point in our DFT code (108 atoms): 40 s on 16 vCPUs (AMD EPYC).", "rev-vdW-DF2 relaxation with a search for a lower electronic state in our DFT code, 3 runs (109 atoms): 161 to 366 s each on 16 vCPUs (AMD EPYC 9755, Intel Xeon 6975P-C).", "r²SCAN+rVV10 spin–orbit single point in our DFT code (108 atoms): 14 s on one H200.", "r²SCAN+rVV10 spin–orbit single point with a search for a lower electronic state in our DFT code, 3 runs (109 atoms): 22 to 65 s each on one H100."]}